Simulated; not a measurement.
{"formula": "Nb9Mo7", "space_group": "Pm-3m", "property": "relaxed structure and formation energy", "method": {"name": "r²SCAN", "program": "dft", "known_error": "On alloys and other crystals with few anions or none in our tests, it missed measured formation enthalpies by 0.05 eV per atom and volumes by 1.5% on average. Its competing phases and elements may have used any of our builds. Put on one zero, their energies agreed within 0.13 meV per atom in nine of ten, but about one magnetic run in fifty ended in another state."}, "notes": ["A learned potential took the relaxation's first steps, and DFT finished it. No distortion of lower symmetry was looked for, except any that an order of spins or orbitals brings, so the crystal may be unstable against one.", "The hull is built from a list of measured and predicted phases of these elements, in the same method. Most of those were relaxed by a learned potential and then loosely by DFT, which in a few left the potential's cell as it was.", "In our tests the cohesive energies of 22 transition metals missed by 0.4 eV per atom on average, and a compound carries its elements' errors in proportion.", "The states at the Fermi level are averaged over about 0.1 eV.", "A label such as Nb1 counts that element's sites, in the structure's order.", "The formation energy is relative to bcc Nb and bcc Mo.", "Our list of phases has no other structure of this formula, so none was compared."], "structure": {"cell": {"a": 6.457}, "sites": [["Nb", "1a", 0, 0, 0], ["Nb", "8g", 0.2518, 0.2518, 0.2518], ["Mo", "1b", 0.5, 0.5, 0.5], ["Mo", "3c", 0, 0.5, 0.5], ["Mo", "3d", 0.5, 0, 0]], "relaxed_in": "r²SCAN", "before_relaxation": {"source": "a calculated one from the Open Quantum Materials Database", "space_group": "Pm-3m", "cell": {"a": 6.481}, "sites": [["Nb", "1a", 0, 0, 0], ["Nb", "8g", 0.2516, 0.2516, 0.2516], ["Mo", "1b", 0.5, 0.5, 0.5], ["Mo", "3c", 0, 0.5, 0.5], ["Mo", "3d", 0.5, 0, 0]]}}, "values": {"formation_energy_eV_per_atom": -0.112, "energy_above_hull_meV_per_atom": 11, "cohesive_energy_eV_per_atom": 6.19, "band_gap_eV": 0.0, "states_at_fermi_level_per_eV_per_atom": 0.61, "unenhanced_sommerfeld_coefficient_mJ_per_K2_per_mol_of_atoms": 1.43, "density_g_per_cm3": 9.3, "volume_Å3_per_atom": 16.83, "magnetic_order": "none", "dimensions_of_bonding": 3, "is_polar": false, "nearest_neighbours_Å": {"Nb–Mo": 2.78, "Nb–Nb": 2.82}, "neighbours": {"Nb1": "8 Nb at 2.82 Å and 6 Mo at 3.23 Å", "Nb2": "7 Mo (1 at 2.78, 3 at 2.79 and 3 at 2.80 Å) and 7 Nb (1 at 2.82, 3 at 3.20 and 3 at 3.25 Å)", "Mo1": "8 Nb at 2.78 Å and 6 Mo at 3.23 Å", "Mo2": "8 Nb at 2.79 Å and 6 Mo at 3.23 Å", "Mo3": "10 Nb (8 at 2.80 and 2 at 3.23 Å) and 4 Mo at 3.23 Å"}, "lowest_mixture_of_other_formulas": [{"formula": "Nb5Mo4", "space_group": "P-3m1", "share_of_atoms": 0.844, "formation_energy_eV_per_atom": -0.125, "structure_is_by_analogy": true}, {"formula": "Nb3Mo2", "space_group": "I4/mmm", "share_of_atoms": 0.156, "formation_energy_eV_per_atom": -0.117, "structure_is_from": "Alexandria"}], "energy_above_that_mixture_meV_per_atom": 11}, "notes_on_the_results": {"notes": ["The relaxed crystal is itself among the listed phases, one from OQMD.", "No lower state came from starting with parallel spins."]}, "run_times": {"relaxation_and_ground_state": ["The learned potential PET-MAD, first guess at the structure, which DFT may not use (16 atoms): 10 s on 4 vCPUs (Intel Xeon).", "r²SCAN single point, 5 runs (16 atoms): from 11 s (500 k-points) to 39 s (32 k-points, spin-polarised) on 4 vCPUs, summing to 89 s.", "r²SCAN relaxation (16 atoms, 128 k-points, 5 steps): 16 s on 4 vCPUs (Intel Xeon 6975P-C).", "r²SCAN single point with band energies (16 atoms, 256 k-points, bands at 44 k-points): 78 s on 4 vCPUs (AMD EPYC 7R43).", "Together these used 13 vCPU-minutes."]}}